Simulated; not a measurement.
{"formula": "IrPtZn5", "space_group": "P4/mmm", "property": "optical response and colour of a metal", "method": {"name": "r²SCAN", "program": "dft", "known_error": "In our tests on 21 metals, its reflectance near 633 nm missed the measured one by 4 percentage points in the median, but by 19 to 28 in copper, TiN and AuAl₂, and in an earlier test by 38 in VN."}, "notes": ["The spectrum is that of independent particles, without local fields or spin–orbit coupling. The free electrons' damping isn't calculated, but taken as 0.1 eV. The transitions between bands are smeared by 0.1 eV, and their lifetimes, which would smooth peaks and dips, are left out.", "A reflectance is a flat surface's at normal incidence, and the colour is that of its mirror reflection in daylight. They and ε are means over polarisations. The film is free-standing and has that mean ε, and the sunlight is AM1.5G. The sphere is far smaller than the wavelength, and a value for a range is a mean over photon energy.", "The lowest plasmon is taken as the first energy at which ε₁ rises through zero with an ε₂ under 2, or under 5 if that zero is sharp. The strongest peak of energy loss can lie far higher. Over 8 eV ε₁ often grazes zero, so the plasmon can be many eV wide, and another zero could have counted. Its energy hasn't been tested against measurement."], "structure": {"cell": {"a": 4.349, "c": 5.614}, "sites": [["Ir", "1a", 0, 0, 0], ["Pt", "1d", 0.5, 0.5, 0.5], ["Zn", "1b", 0, 0, 0.5], ["Zn", "4i", 0, 0.5, 0.2327]], "relaxed_in": "r²SCAN", "starting_structure": "a calculated one from the Alexandria database"}, "values": {"unscreened_plasma_energy_of_free_electrons_eV": 6.83, "least_unscreened_plasma_energy_over_polarisations_eV": 5.91, "polarisation_of_plasmon_and_onset": "across c", "lowest_plasmon_eV": 13.93, "interband_onset_eV": null, "reflectance_percent": {"450 nm": 55, "550 nm": 64, "633 nm": 63, "650 nm": 63}, "permittivity_at_633_nm": {"ε1": -8.6, "ε2": 19}, "interband_ε2": {"0.5 eV": 60, "0.75 eV": 39, "1 eV": 26, "1.25 eV": 20, "1.5 eV": 17, "2 eV": 18, "3 eV": 9.8, "5 eV": 5.7}, "plasmonic_quality_−ε1/ε2_at_633_nm": 0.46, "colour_CIELAB": {"L*": 83, "a*": -1, "b*": 7, "C*": 7}, "sunlight_absorbed_by_an_opaque_piece_percent": 30, "daylight_through_a_10_nm_film_percent": 27, "width_of_hyperbolic_range_eV": 0.0, "absorption_of_a_small_sphere_in_water_um2_per_um3": {"400 to 700 nm": 20, "700 to 1350 nm": 4.1}, "mean_interband_ε2_from_800_to_2500_nm": 31}, "ground_state": {"method": "r²SCAN", "program": "dft", "energy_above_hull_meV_per_atom": 100, "magnetic_order": "none"}, "notes_on_the_results": {"notes": ["The free electrons' plasma energy is 6.83 eV (7.2 across c and 5.9 along c). The plasmon is given for light polarised across c, where the crystal conducts best. That polarisation's ε₁ first rises through zero at 6.40 eV, but with an ε₂ of 4.0 that is too damped to count as a plasmon. With such a loss a zero counts only if its width is under a fifth of its energy, and this one's width is 4.42 eV. The lowest zero that is sharp, or has little loss, is the plasmon at 13.93 eV.", "For light polarised across c, the ε₂ of the transitions between bands is already over 1 at 0.3 eV, the lowest energy that is looked at, so no onset is given. A clear window, in which it stays under 1 just above the plasmon, is looked for only where the plasmon lies under 5 eV.", "At 633 nm, depending on the polarisation, it reflects 62% across c and 66% along c, a contrast of 4 points.", "The absorption of a small sphere of it in water has no strong, clear peak between 0.5 and 5 eV, but rises to 91 μm² per μm³ by 5 eV. The sphere's plasmon needs ε₁ near −3.5 and a small ε₂.", "From 6.56 eV to 7.35 eV, ε₁ is negative for one polarisation and positive for another, and that is the widest of several such stretches. But to count as hyperbolic it has to be larger in size than ε₂ in both, and no such range is 0.05 eV wide. Within that stretch it comes nearest at 7.00 eV, where ε is −0.34 + 4.2i across c and 0.82 + 4.4i along c."]}, "run_times": {"this_property": ["r²SCAN single point with independent-particle optics (7 atoms, 588 k-points, 294-point k-mesh for the optics, 93 bands, k·p interpolation between the k-points): 39 s on 4 vCPUs (AMD EPYC)."]}}